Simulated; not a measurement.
{"formula": "Na2Cu2TeSe", "space_group": "P-6m2", "property": "band gap", "method": {"name": "HSE06, without phonons or spin–orbit coupling, but for the values that name the coupling", "program": "dft", "known_error": "In our tests on 80 compounds of Cu or Ag, HSE06 missed the measured gap by 0.35 eV on average, and was usually too narrow."}, "notes": ["The change that spin–orbit coupling makes to the gap is from HSE06 made self-consistent with it."], "values": {"band_gap_eV": 0.71, "gap_type": "direct", "valence_top_at": "Γ", "conduction_bottom_at": "Γ", "least_direct_gap_eV": 0.71, "band_gap_with_spin_orbit_eV": 0.52, "least_direct_gap_with_spin_orbit_eV": 0.52}, "structure": {"cell": {"a": 4.261, "c": 8.367}, "sites": [["Na", "2g", 0, 0, 0.2383], ["Cu", "1c", "1/3", "2/3", 0], ["Cu", "1f", "2/3", "1/3", 0.5], ["Te", "1d", "1/3", "2/3", 0.5], ["Se", "1e", "2/3", "1/3", 0]], "relaxed_in": "r²SCAN", "starting_structure": "a calculated one from the Open Quantum Materials Database"}, "ground_state": {"method": "r²SCAN", "program": "dft", "energy_above_hull_meV_per_atom": 47, "band_gap_eV": 0.1, "band_gap_with_spin_orbit_eV": 0.0, "magnetic_order": "none"}, "run_times": {"this_property": ["HSE06 single point, 2 runs (6 atoms, 196 k-points): 8 to 19 s each on 16 vCPUs.", "HSE06 single point with band energies (6 atoms, 196 k-points, bands at 3 k-points): 18 s on 16 vCPUs (AMD EPYC).", "HSE06+SOC single point (6 atoms, 196 k-points): 66 s on 16 vCPUs (AMD EPYC).", "HSE06+SOC single point with band energies (6 atoms, 196 k-points, bands at 3 k-points): 5.6 min on 16 vCPUs (Intel Xeon).", "Together these used 2.0 vCPU-hours."]}}